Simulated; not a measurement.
{"formula": "Cu2AuGa2", "space_group": "C2/m", "property": "Bader charges", "method": {"name": "r²SCAN, with Bader's analysis of the density", "program": "our DFT code", "known_error": "In our tests on over 100 crystals, our DFT code's and VASP's mean charges of an element differed by 0.01 e in the median, and by about 0.3 e at most, in perchlorates, where our DFT code's match a calculation with all the electrons."}, "notes": ["Sites are numbered by element in the order of the structure's list, and are given only where an element's atoms differ by 0.05 e or more.", "A Bader charge is not an oxidation state: in a salt it's usually smaller, and in an alloy it also counts how the atoms share the space.", "Our own script averages the atoms' charges, and gives any maximum of the density on a bond between two like atoms of a non-metal or metalloid to those atoms.", "Electrons between the atoms, as in an electride, count as an atom's unless the density has a maximum there.", "The values leave out spin–orbit coupling."], "values": {"mean_charges_e": {"Cu": -0.04, "Au": -0.6, "Ga": 0.34}, "charges_of_unlike_sites_e": {"Cu1": -0.1, "Cu2": 0.02}, "mean_basin_volumes_Å3": {"Cu": 12.7, "Au": 20.8, "Ga": 14.6}}, "structure": {"cell": {"a": 11.87, "b": 4.062, "c": 7.362, "beta": 121.84}, "sites": [["Cu", "4i", 0.065, 0, 0.3726], ["Cu", "4i", 0.1176, 0, 0.0788], ["Au", "4i", 0.1973, 0, 0.8059], ["Ga", "4i", 0.3093, 0, 0.4422], ["Ga", "4i", 0.4625, 0, 0.1544]], "relaxed_in": "r²SCAN", "starting_structure": "a calculated one from the Alexandria database"}, "ground_state": {"method": "r²SCAN", "program": "our DFT code", "energy_above_hull_meV_per_atom": 98, "magnetic_order": "none"}, "run_times": {"this_property": ["Our DFT code, r²SCAN single point with Bader charges (10 atoms, 576 k-points): 39 s on 16 vCPUs (Intel Xeon)."]}}